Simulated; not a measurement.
{"reaction": "Zr(iPr)Cl3 → ZrHCl3 + propene", "what": "β-Hydride elimination from iPr in trichloro(isopropyl)zirconium, in the gas", "ligands": {"iPr": "isopropyl"}, "about": "Each species is calculated as one uncharged molecule in vacuum, in its lowest form found, whatever its form in a real solid, liquid or vapour. Molecules are chosen to fill series, and some have never been made.", "series": ["β-Hydride elimination from iPr in M(iPr)Cl3, in the gas", "β-Hydride elimination from X in ZrCl3X, in the gas", "β-Hydride elimination from iPr in Zr(iPr)Z3, in the gas"], "method": {"program": "The DFT code, in Gaussian basis sets, with all electrons and scalar relativity (X2C).", "structures": "Shapes, conformers and spins were searched with the learned potential OrbMol-v2. The lowest few of each spin were then relaxed in PBE0-D3(BJ), which also gave the harmonic vibrations. That used x2c-TZVPPall on C and H, and the energies' basis on other atoms.", "energies": "Single points on those structures, each with a search for lower electronic states, in x2c-TZVPPall (quadruple zeta from K on) with added diffuse functions, and with no counterpoise correction. Open shells are unrestricted, and so is a singlet where that lowers it. Each species has the spin that is lowest in ωB97M-V, which is the main method. ωB97M(2) is a double hybrid.", "CCSD(T)": "On restricted Hartree–Fock orbitals, in x2c-TZVPPall, plus MP2's change on going to x2c-QZVPPall with added diffuse functions. Hf to Hg instead have cc-pwCVTZ-PP and cc-pwCVQZ-PP, with core potentials. The valence is correlated, with any shells just under it, and the rest is frozen. It isn't extrapolated to a complete basis.", "thermal_terms": "An ideal gas at 1 bar, of rigid rotors with PBE0-D3(BJ)'s unscaled harmonic vibrations. The entropy of modes under about 100 cm⁻¹ is damped by Grimme's formula. Only one conformer counts, so entropies and free energies of floppy molecules are rough. All the methods share these terms, and the spin–orbit shift.", "charges_and_bond_orders": "Intrinsic charges and spin populations come from the DFT code's own form of intrinsic atomic orbitals, and bond orders are Wiberg–Mayer indices in similar orbitals.", "spin_orbit_coupling": "Its shift is that of self-consistent two-component PBE0, in a triple-zeta basis with spin–orbit core potentials on heavy atoms. A light degenerate radical has its first-order lowering instead, and a free F, Cl or Br atom has its hydride's shift plus that lowering (an atom's from the DFT code's built-in PBE atom)."}, "check_against_measurements": "This kind of step is unchecked, as the check had no such case. On 16 measured enthalpies of reductive elimination (of H2, CH4, SiH4 or a halogen, mostly from groups 13 and 14), ωB97M-V is off by a mean of 11 kJ/mol (3.7%), and passes the marks that were set beforehand.", "check_of_the_search": "Of 139 random reactions that were searched again, with 2.5 times the effort and other random starts, 0 of 263 species and 2 of 32 saddles came out over 4 kJ/mol lower. The largest fall in a barrier was 41 kJ/mol (13%). The reaction enthalpies moved by a mean of 0.1 kJ/mol (0.04%). That leaves out 1 whose repeat hadn't ended.", "products_less_reactants": {"enthalpy_at_298_K_kJ_per_mol": {"ωB97M-V": 123.4, "PBE0-D3(BJ)": 140.2, "r²SCAN-D4": 134.5, "ωB97M(2)": 128.3, "CCSD(T)": 125.5}, "agreement": "The 5 values agree on its sign. They span 17 kJ/mol, or 14% of ωB97M-V's.", "its_parts_kJ_per_mol": {"ωB97M-V electronic energy": 139.4, "spin–orbit shift": 0.0, "PBE0-D3(BJ) zero-point energy": -15.3, "heating to 298 K": -0.8}, "PBE0-D3(BJ)_entropy_at_298_K_J_per_mol_K": 156, "ωB97M-V_Gibbs_energy_at_1_bar_kJ_per_mol": {"298 K": 77, "500 K": 43, "700 K": 9}, "D3(BJ)_dispersion's_part_of_PBE0's_value_kJ_per_mol": 16.8}, "barrier": {"path": "One step, in the reactant's spin, in which a hydrogen moves from the ligand's β carbon to the centre, through a four-membered ring. No other mechanism was searched, and one may be faster.", "search": "It's the lowest found in 16 tries with the learned potential OrbMol-v2, refined in PBE0-D3(BJ). Only the potential's own saddle, which lies close by, was followed downhill to both sides.", "check_against_measurements": "This reaction counts as unchecked, as the check had too few cases like it. A check on 9 measured activation energies (of β-hydride elimination from alkyls of B, Al and Ga, and of the decay of SiH4, Si2H6 and GeH4) missed its marks, as only 5 gave a saddle in PBE0. With ωB97M-V added for such saddles, 9 of the same cases give one, and ωB97M-V is off by a mean of 10 kJ/mol (6.3%), and most on Si2H6, whose saddle lies under its products. Its changes between like molecules are 83% off, and too few are clear for a verdict.", "notes": ["In enthalpy the saddle lies below the separate products, so parting those takes more than this barrier."], "from_the_separate_reactants_to_the_saddle_without_tunnelling": {"enthalpy_at_298_K_kJ_per_mol": {"ωB97M-V": 115.0, "PBE0-D3(BJ)": 117.8, "r²SCAN-D4": 113.2, "ωB97M(2)": 118.6, "CCSD(T)": 117.2}, "agreement": "The 5 values agree on its sign. They span 5 kJ/mol, or 5% of ωB97M-V's.", "its_parts_kJ_per_mol": {"ωB97M-V electronic energy": 126.6, "spin–orbit shift": 0.0, "PBE0-D3(BJ) zero-point energy": -9.1, "heating to 298 K": -2.6}, "PBE0-D3(BJ)_entropy_at_298_K_J_per_mol_K": -14, "ωB97M-V_Gibbs_energy_at_1_bar_kJ_per_mol": {"298 K": 119, "500 K": 121, "700 K": 122}, "D3(BJ)_dispersion's_part_of_PBE0's_value_kJ_per_mol": -0.2}, "saddle_in_PBE0-D3(BJ)": {"imaginary_wavenumber_cm⁻¹": 273, "breaking": [{"bond": "C–H", "length_Å": 1.794, "order": 0.23}, {"bond": "Zr–C", "length_Å": 2.56, "order": 0.33}], "forming": [{"bond": "Zr–H", "length_Å": 1.841, "order": 0.62}], "moving_hydrogen's_intrinsic_charge_e": -0.15, "centre's_intrinsic_charge_e": 1.21, "atoms_Å": "Zr 0.000 0.000 0.000; C 0.681 -0.901 -3.272; C 0.251 -1.573 -2.004; C 1.133 -2.100 -1.103; H 0.726 -1.641 -4.077; H 1.672 -0.454 -3.177; H -0.010 -0.119 -3.582; H -0.791 -1.876 -1.926; H 0.807 -2.825 -0.364; H 2.201 -2.077 -1.284; H 1.536 -0.985 0.245; Cl -2.038 -1.060 0.501; Cl 0.010 1.836 -1.463; Cl 0.680 0.913 2.054"}}, "rates": {"method": "Transition-state theory for this one path, with no tunnelling or recrossing. It's capped where the step or its reverse would outrun the collisions of hard spheres 5 Å across. It's the forward rate alone, in the high-pressure limit, so a small molecule at a reactor's pressure can be far slower, and a surface far faster. The rates aren't checked against measurements, and an error of 10 kJ/mol changes one 8-fold at 300 °C. The methods share their entropies, whose error can be tenfold too, and isn't in the spread.", "200 °C": {"log10_of_the_rate_per_s": {"ωB97M-V": -0.3, "PBE0-D3(BJ)": -0.7, "r²SCAN-D4": -0.1, "ωB97M(2)": -0.7, "CCSD(T)": -0.6}, "spread_across_methods_in_powers_of_ten": 0.6, "in_ωB97M-V": {"set_by": "the saddle", "ΔH_kJ_per_mol": 114, "log10_of_the_prefactor_of_exp(−ΔH/RT)_per_s": 12.3}}, "300 °C": {"log10_of_the_rate_per_s": {"ωB97M-V": 2.0, "PBE0-D3(BJ)": 1.7, "r²SCAN-D4": 2.2, "ωB97M(2)": 1.7, "CCSD(T)": 1.8}, "spread_across_methods_in_powers_of_ten": 0.5, "in_ωB97M-V": {"set_by": "the saddle", "ΔH_kJ_per_mol": 114, "log10_of_the_prefactor_of_exp(−ΔH/RT)_per_s": 12.4}}, "400 °C": {"log10_of_the_rate_per_s": {"ωB97M-V": 3.7, "PBE0-D3(BJ)": 3.4, "r²SCAN-D4": 3.8, "ωB97M(2)": 3.4, "CCSD(T)": 3.5}, "spread_across_methods_in_powers_of_ten": 0.4, "in_ωB97M-V": {"set_by": "the saddle", "ΔH_kJ_per_mol": 114, "log10_of_the_prefactor_of_exp(−ΔH/RT)_per_s": 12.5}}}, "species": [{"species": "Zr(iPr)Cl3", "name": "trichloro(isopropyl)zirconium", "formula": "C3H7Cl3Zr", "spin": "singlet", "starts_relaxed": {"by the learned potential": 16, "by DFT, until clearly higher": 1}, "in_PBE0-D3(BJ)": {"bonds_to_the_centre": [{"ligand": "iPr", "count": 1, "distances_Å": {"Zr–C": 2.175}, "bond_order": 0.89, "relaxed_force_constant_N_per_m": 195, "ligand's_intrinsic_charge_e": -0.24}, {"ligand": "Cl", "count": 3, "distances_Å": {"Zr–Cl": 2.336}, "bond_order": 1.02, "relaxed_force_constant_N_per_m": 225, "ligand's_intrinsic_charge_e": -0.35}], "angles_degrees": {"C–Zr–Cl": [105], "Cl–Zr–Cl": [113, 114]}, "centre's_charge_e": {"intrinsic": 1.3, "Bader": 2.28}, "dipole_moment_D": 2.07, "highest_filled_level_eV": -7.45, "orbital_gap_eV": 5.31, "zero_point_energy_kJ_per_mol": 249.8, "entropy_at_298_K_J_per_mol_K": 454, "strongest_harmonic_infrared_bands_[cm⁻¹,km/mol]": [[419, 227], [482, 41], [3017, 69], [3082, 31], [3115, 28]], "atoms_Å": "Zr 0.000 0.000 0.000; C 1.592 -0.696 -2.519; C 0.765 -1.419 -1.460; C 1.545 -2.525 -0.757; H 1.958 -1.402 -3.273; H 2.472 -0.217 -2.081; H 1.019 0.072 -3.044; H -0.141 -1.841 -1.922; H 0.942 -3.058 -0.019; H 1.902 -3.267 -1.480; H 2.427 -2.129 -0.247; Cl -1.332 -1.269 1.439; Cl -1.235 1.547 -1.240; Cl 1.912 0.894 1.005"}}, {"species": "ZrHCl3", "name": "trichlorohydridozirconium", "formula": "HCl3Zr", "spin": "singlet", "starts_relaxed": {"by the learned potential": 16, "by DFT, until clearly higher": 3}, "in_PBE0-D3(BJ)": {"bonds_to_the_centre": [{"ligand": "H", "count": 1, "distances_Å": {"Zr–H": 1.824}, "bond_order": 0.87, "relaxed_force_constant_N_per_m": 175, "ligand's_intrinsic_charge_e": -0.27}, {"ligand": "Cl", "count": 3, "distances_Å": {"Zr–Cl": 2.316}, "bond_order": 1.07, "relaxed_force_constant_N_per_m": 245, "ligand's_intrinsic_charge_e": -0.32}], "angles_degrees": {"Cl–Zr–Cl": [113, 114], "Cl–Zr–H": [105]}, "centre's_charge_e": {"intrinsic": 1.24, "Bader": 2.3}, "dipole_moment_D": 0.15, "highest_filled_level_eV": -9.16, "orbital_gap_eV": 6.48, "zero_point_energy_kJ_per_mol": 25.2, "entropy_at_298_K_J_per_mol_K": 346, "strongest_harmonic_infrared_bands_[cm⁻¹,km/mol]": [[384, 12], [397, 59], [504, 295], [1745, 245]], "atoms_Å": "Zr 0.000 0.000 0.000; H 0.435 -1.769 0.099; Cl 0.145 0.534 -2.249; Cl 1.575 1.089 1.302; Cl -2.151 0.147 0.848"}}, {"species": "propene", "name": "propene", "formula": "C3H6", "smiles": "C=CC", "spin": "singlet"}], "run_times": ["search over shapes, conformers and spins, with the learned potential OrbMol-v2, 3 runs (5 to 14 atoms): 18 to 45 s each on 4 vCPUs (AMD EPYC).", "PBE0-D3(BJ) relaxations and vibrations, in the DFT code (14 atoms): 163 s on 8 vCPUs (AMD EPYC).", "single points in four functionals, with PBE0's charges and bond orders, in the DFT code, 2 runs (14 atoms): 142 to 169 s each on 8 vCPUs (AMD EPYC).", "PBE0-D3(BJ) relaxations and vibrations, in the DFT code, 2 runs (5 to 9 atoms): 12 to 275 s each on 4 vCPUs (AMD EPYC).", "single points in four functionals, with PBE0's charges and bond orders, in the DFT code, 2 runs (5 to 9 atoms): 27 to 81 s each on 4 vCPUs (AMD EPYC).", "PBE0 single points without and with spin–orbit coupling, in the DFT code, 4 runs (5 to 14 atoms): 4 to 28 s each on 4 vCPUs (AMD EPYC).", "CCSD(T) in a triple-zeta basis, and MP2 in a quadruple-zeta one, in the DFT code, 2 runs (14 atoms): 255 to 348 s each on 16 vCPUs (AMD EPYC, Intel Xeon).", "CCSD(T) in a triple-zeta basis, and MP2 in a quadruple-zeta one, in the DFT code, 2 runs (5 to 9 atoms): 7 to 27 s each on 8 vCPUs (AMD EPYC).", "search for the saddle point, with the learned potential OrbMol-v2 (14 atoms): 179 s on 4 vCPUs (AMD EPYC).", "PBE0-D3(BJ) saddle search and vibrations, in the DFT code (14 atoms): 224 s on 8 vCPUs (AMD EPYC)."]}